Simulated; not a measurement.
{"formula": "C30H40Br2O2S2", "space_group": "P-1", "property": "effective masses", "method": {"name": "r²SCAN+rVV10 without spin–orbit coupling or phonons, as the bare bands' conductivity masses, averaged over each edge's carriers at 300 K", "program": "The DFT code and BoltzTraP2 26.3.1"}, "notes": ["A carrier's mass is the harmonic mean over directions.", "The distance to the next band is the least at one k-point, among the states within 0.1 eV of the edge.", "A density-of-states mass gives the effective density of states at 300 K, and can lie under the conductivity mass where a band isn't parabolic.", "Values are capped at 50 mₑ. A heavier mass is only rough, and the interpolation's noise can make it far too light.", "Coordinates of k are in the reciprocal axes of the conventional cell.", "The remaining notes are on the crystal's structure and ground state.", "In a crystal of molecules, the gap in r²SCAN+rVV10 was typically 35 to 45% narrower than by G₀W₀ in our tests."], "caution": "Some of these results are doubtful; see the notes after them.", "structure": {"cell": {"a": 4.507, "b": 7.755, "c": 20.233, "alpha": 97.87, "beta": 93.56, "gamma": 91.56}, "sites": [["C", "2i", 0.0044, 0.4166, 0.2015], ["C", "2i", 0.0071, 0.1911, 0.5614], ["C", "2i", 0.0446, 0.4607, 0.9096], ["C", "2i", 0.0429, 0.7301, 0.1136], ["C", "2i", 0.145, 0.6898, 0.7531], ["C", "2i", 0.1746, 0.8673, 0.7587], ["C", "2i", 0.2018, 0.5507, 0.8584], ["C", "2i", 0.1993, 0.8164, 0.0613], ["C", "2i", 0.2705, 0.0095, 0.0837], ["C", "2i", 0.2871, 0.5047, 0.4485], ["C", "2i", 0.3387, 0.6501, 0.4969], ["C", "2i", 0.3438, 0.9221, 0.7081], ["C", "2i", 0.383, 0.1998, 0.3971], ["C", "2i", 0.4401, 0.7917, 0.6628], ["C", "2i", 0.4452, 0.3538, 0.4507], ["H", "2i", 0.0898, 0.5406, 0.2295], ["H", "2i", 0.0595, 0.7993, 0.0144], ["H", "2i", 0.0986, 0.0621, 0.5544], ["H", "2i", 0.075, 0.9557, 0.7964], ["H", "2i", 0.1144, 0.7918, 0.3932], ["H", "2i", 0.0662, 0.0807, 0.0912], ["H", "2i", 0.159, 0.1996, 0.8739], ["H", "2i", 0.1537, 0.4673, 0.0763], ["H", "2i", 0.117, 0.5054, 0.4084], ["H", "2i", 0.1872, 0.2899, 0.5655], ["H", "2i", 0.1907, 0.4693, 0.9554], ["H", "2i", 0.1975, 0.3465, 0.1833], ["H", "2i", 0.1866, 0.7439, 0.1599], ["H", "2i", 0.145, 0.1924, 0.3815], ["H", "2i", 0.2997, 0.6763, 0.8825], ["H", "2i", 0.3868, 0.4725, 0.8403], ["H", "2i", 0.4047, 0.7485, 0.0501], ["H", "2i", 0.3915, 0.0689, 0.0469], ["H", "2i", 0.406, 0.0301, 0.1311], ["H", "2i", 0.4328, 0.0789, 0.417], ["O", "2i", 0.1887, 0.7998, 0.4961], ["S", "2i", 0.3233, 0.5947, 0.6851], ["Br", "2i", 0.4318, 0.1611, 0.7055]], "relaxed_in": "r²SCAN+rVV10", "starting_structure": "a measured one from the Crystallography Open Database"}, "values": {"electron_mass_mₑ": 2.5, "electron_masses_by_direction_mₑ": {"at 3° from b": 0.88, "at 5° from a": 18, "normal to the ab plane": "over 50"}, "electron_density_of_states_mass_mₑ": 6.4, "effective_density_of_conduction_states_at_300_K_per_cm3": 4e+20, "conduction_bottom_at": "near k = (0.4, 0.46, −0.46)", "distance_to_the_next_conduction_band_eV": 0.0, "hole_mass_mₑ": 18, "hole_masses_by_direction_mₑ": {"at 8° from a": 10, "at 10° from b": 14, "normal to the ab plane": "over 50"}, "hole_density_of_states_mass_mₑ": 6.7, "effective_density_of_valence_states_at_300_K_per_cm3": 4.4e+20, "valence_top_at": "zone-boundary point k = (0.5, −0.5, 0)", "distance_to_the_next_valence_band_eV": 0.47}, "ground_state": {"method": "r²SCAN+rVV10", "program": "dft", "energy_above_hull_meV_per_atom": 132, "magnetic_order": "none"}, "notes_on_the_results": {"notes": ["The conduction band comes within 0.02 eV of its bottom at the zone-boundary point k = (0.5, −0.5, 0) too.", "Electrons, whose edge lies at a point near k = (0.4, 0.46, −0.46): 0.88 mₑ at 3° from b, 18.3 at 5° from a and 740 normal to the ab plane, with a harmonic mean of 2.52. Their band comes within 0.02 eV of that edge at the zone-boundary point k = (0.5, −0.5, 0), where the gap counts as direct. Their density-of-states mass, with all bands and valleys, is 6.36 mₑ. At the edge's own wavevector, the next band lies 0.02 eV higher. Among the states within 0.1 eV of the edge, that vertical distance falls to zero.", "Holes, whose edge lies at the zone-boundary point k = (0.5, −0.5, 0): 10.5 mₑ at 8° from a, 14.1 at 10° from b and over 100000 normal to the ab plane, with a harmonic mean of 18.0. Their density-of-states mass, with all bands and valleys, is 6.74 mₑ. At the edge's own wavevector, the next band lies 0.54 eV lower. Among the states within 0.1 eV of the edge, that vertical distance falls to about 0.47 eV."], "on_the_method": {"known_error": "We have no test on crystals of molecules or on bands as narrow as its holes', whose masses depend strongly on the functional, and whose real carriers often hop as small polarons."}}, "run_times": {"this_property": ["r²SCAN+rVV10 single point with band energies, 6 runs (76 atoms, 15 k-points): from 12 s (bands at 2 k-points) to 79 s (bands at 320 k-points) on 16 vCPUs, summing to 4.4 min.", "BoltzTraP2, band interpolation and Boltzmann transport (76 atoms, 5 bands, 538 irreducible k-points): 5 s on 4 vCPUs (AMD EPYC).", "Together these used 71 vCPU-minutes."]}}